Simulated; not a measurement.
{"formula": "NiFeTe2", "space_group": "P-4m2", "property": "altermagnetism and spin splitting", "method": {"name": "r²SCAN+rVV10", "program": "dft", "known_error": "Its classing of a given order agreed with a second analysis for all 137 antiferromagnets in our tests, so it is as sure as the calculated order and structure."}, "notes": ["In the calculated order, spins are opposed in all of the Fe–Fe pairs at 3.80 Å and in none at 5.37 Å. The real crystal's pattern can be another.", "The values leave out spin–orbit coupling.", "The remaining notes are on the crystal's structure and ground state.", "r²SCAN+rVV10 can give a metal moments that are too large, or that the real one lacks, and can choose the wrong order."], "values": {"is_altermagnet": false, "largest_spin_moment_within_a_sphere_μB": 3.03}, "structure": {"cell": {"a": 3.8, "c": 6.243}, "sites": [["Ni", "1a", 0, 0, 0], ["Fe", "1b", 0.5, 0.5, 0], ["Te", "2g", 0, 0.5, 0.2733]], "relaxed_in": "r²SCAN+rVV10", "starting_structure": "a calculated one from the Alexandria database"}, "ground_state": {"method": "r²SCAN+rVV10", "program": "dft", "energy_above_hull_meV_per_atom": 58, "magnetic_order": "antiferromagnetic"}, "notes_on_the_results": {"notes": ["It isn't an altermagnet, since a translation takes one spin's atoms to the other's, which makes the two spins' bands the same at every k-point. None of the orders that were searched is one."]}}